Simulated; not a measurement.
{"material": "amorphous Hf₀.₆Nb₀.₄O₁.₆N₀.₄ on GaN", "family": "amorphous insulators on GaN and silicon carbide", "design": {"channel": "GaN", "host": "Hf", "guest": "Nb", "share": 0.4, "nitrogen": 0.2}, "what": "one cell of amorphous Hf₀.₆Nb₀.₄O₁.₆N₀.₄", "formula": "Hf21Nb14N14O56", "method": "Quenched from the melt with the learned potential PET-MAD, which also gave the vibrations, and relaxed with its cell in r²SCAN (our DFT code). The gap with vibrations is from one snapshot, so its difference from the gap at rest is noisy. A gap is at Γ. It passes over one filled level for every 20 anions, and up to as many empty ones that are spread over fewer than ten atoms. The optical permittivity is from r²SCAN in VASP.", "check_against_measurements": {"summary": "Barriers for holes were compared with 18 photoemission values from three groups, mostly of simple oxides on GaN. A change of insulator within one group's values was 0.63 eV off, against 1.03 eV for predicting no change, but among the metal oxides alone it was hardly better than predicting no change. Barriers for electrons failed the same check (1.6 eV off, no better than no change), and oxynitrides, the interface's own dipole and the other properties are unchecked.", "properties": {"barrier for holes": {"bar": "missed, with an error in a change of 0.63 eV, where 0.5 was allowed and predicting no change gives 1.03", "least_change_taken_as_resolved": "0.65 eV"}}, "failed": {"barrier for electrons": "an error in a change of 1.63 eV, against a bar of 0.50 and 1.60 for predicting no change"}}, "known_limit": "Against 12 measured cases on GaN and SiC, ten of this method's conduction edges were within about 0.8 eV, as often high as low. MgO's was about 3 eV too low, and that of an oxide of Al and Ti 1.5 eV too high. So a change in the barrier for electrons between insulators was no better than predicting none.", "caveats": ["By our own rule, a cell is partly crystallised if its cations' strongest Bragg peak is over half a perfect crystal's. Glassy ones have 0.15 to 0.4 of it, and some lie between.", "The hybrid's gaps of these glasses can miss those of real films by about 2 eV either way. Silica's is 9.9 eV against a measured 8.9 (Afanas'ev and Stesmans, 2000), and MgO's barriers on GaN are 2.3 eV for holes and 0.1 for electrons, against a measured 1.2 and 2.8 (Supardan and colleagues, 2019)."], "quench_ps": 13.8, "partly_crystallised": false, "density_g_cm3": 7.232, "optical_permittivity_zz": 5.002, "gap_ev": {"r2scan": 2.596, "hse06": 3.43, "dielectric_dependent_pbe0": 3.795, "dielectric_dependent_pbe0_with_vibrations": 3.564}, "cations": {"Hf": {"anions_around": 6.524, "median_bond_angstrom": 2.128}, "Nb": {"anions_around": 5.5, "median_bond_angstrom": 1.974}}, "largest_force_left_ev_angstrom": 0.062, "structure_from_learned_potential": {"lattice_angstrom": [[11.205, 0.0, 0.0], [0.0, 11.205, 0.0], [0.0, 0.0, 11.205]], "sites_fractional": [["O", 0.4767, 0.4254, 0.808], ["O", 0.9232, 0.8048, 0.6521], ["O", 0.1114, 0.1778, 0.6466], ["O", 0.4285, 0.8199, 0.2844], ["O", 0.6616, 0.2585, 0.8197], ["O", 0.6198, 0.1917, 0.3979], ["Hf", 0.3638, 0.3761, 0.6728], ["Hf", 0.3332, 0.5268, 0.4287], ["Nb", 0.7963, 0.2308, 0.1209], ["Hf", 0.6148, 0.5027, 0.1502], ["Hf", 0.0755, 0.3264, 0.7629], ["Hf", 0.1162, 0.7011, 0.3443], ["Hf", 0.1384, 0.9036, 0.0522], ["N", 0.2722, 0.3588, 0.3687], ["O", 0.7225, 0.3319, 0.5362], ["O", 0.9856, 0.8412, 0.97], ["Hf", 0.0221, 0.0288, 0.3092], ["N", 0.4716, 0.4054, 0.5147], ["O", 0.8261, 0.0742, 0.0406], ["Nb", 0.7976, 0.967, 0.168], ["O", 0.825, 0.1254, 0.534], ["O", 0.7068, 0.8137, 0.4932], ["Nb", 0.3603, 0.8833, 0.8923], ["Hf", 0.316, 0.9642, 0.3189], ["O", 0.644, 0.5891, 0.9684], ["O", 0.7609, 0.7913, 0.8165], ["N", 0.511, 0.835, 0.9677], ["O", 0.5982, 0.0897, 0.6434], ["O", 0.1042, 0.7225, 0.1558], ["O", 0.7578, 0.8088, 0.0725], ["Nb", 0.6553, 0.7536, 0.9467], ["Hf", 0.9212, 0.7145, 0.1316], ["O", 0.1256, 0.692, 0.7658], ["Nb", 0.8569, 0.2272, 0.4129], ["O", 0.9655, 0.2595, 0.1143], ["O", 0.8968, 0.2847, 0.7177], ["N", 0.2778, 0.2917, 0.0936], ["O", 0.6388, 0.1564, 0.1436], ["Hf", 0.5476, 0.8212, 0.4151], ["O", 0.6589, 0.5116, 0.3419], ["O", 0.5993, 0.6683, 0.6948], ["N", 0.2499, 0.7697, 0.9699], ["O", 0.4996, 0.3553, 0.2603], ["Nb", 0.5765, 0.0851, 0.2821], ["O", 0.5045, 0.63, 0.1622], ["O", 0.1494, 0.5559, 0.4563], ["O", 0.1905, 0.3808, 0.6119], ["Hf", 0.8493, 0.5176, 0.3367], ["N", 0.354, 0.1959, 0.5973], ["O", 0.9396, 0.6744, 0.321], ["Hf", 0.9286, 0.8904, 0.8063], ["O", 0.832, 0.0312, 0.7859], ["O", 0.474, 0.6596, 0.4581], ["Nb", 0.1062, 0.9083, 0.5694], ["N", 0.3805, 0.9966, 0.7536], ["O", 0.9211, 0.3911, 0.4517], ["O", 0.739, 0.4862, 0.7646], ["N", 0.7706, 0.3703, 0.0212], ["N", 0.8444, 0.102, 0.2783], ["O", 0.1504, 0.8839, 0.3451], ["Hf", 0.7589, 0.1579, 0.6981], ["N", 0.2365, 0.013, 0.9422], ["O", 0.7859, 0.5825, 0.1659], ["O", 0.2483, 0.9877, 0.5256], ["O", 0.0977, 0.0634, 0.1454], ["O", 0.2842, 0.8945, 0.1577], ["Hf", 0.1527, 0.6157, 0.9257], ["Nb", 0.3432, 0.269, 0.2473], ["Hf", 0.196, 0.2289, 0.4931], ["Nb", 0.6419, 0.4085, 0.8763], ["N", 0.9359, 0.8903, 0.2088], ["O", 0.2366, 0.4933, 0.8159], ["Hf", 0.3484, 0.7152, 0.1406], ["Nb", 0.4474, 0.6945, 0.6394], ["O", 0.2937, 0.5536, 0.0382], ["Hf", 0.8528, 0.4391, 0.628], ["O", 0.0945, 0.9511, 0.7341], ["Hf", 0.1214, 0.2061, 0.0315], ["O", 0.1335, 0.7464, 0.5366], ["O", 0.0698, 0.1683, 0.8695], ["O", 0.9854, 0.4775, 0.204], ["Hf", 0.7659, 0.7249, 0.6243], ["O", 0.2791, 0.636, 0.2889], ["O", 0.4224, 0.0978, 0.2187], ["Hf", 0.2235, 0.0982, 0.7751], ["N", 0.0103, 0.4932, 0.6939], ["O", 0.5212, 0.4022, 0.0225], ["O", 0.8137, 0.5859, 0.5231], ["O", 0.2801, 0.2722, 0.8234], ["O", 0.4758, 0.002, 0.4183], ["O", 0.9868, 0.9674, 0.4792], ["Nb", 0.1467, 0.5808, 0.6398], ["O", 0.7815, 0.3309, 0.2731], ["O", 0.9705, 0.6063, 0.9879], ["O", 0.3654, 0.7628, 0.7642], ["Nb", 0.5968, 0.3688, 0.4207], ["Nb", 0.4435, 0.0479, 0.6062], ["Hf", 0.3465, 0.4051, 0.9558], ["N", 0.0708, 0.3887, 0.9523], ["N", 0.3285, 0.5643, 0.614], ["O", 0.6512, 0.9307, 0.2725], ["O", 0.4644, 0.8548, 0.5731], ["O", 0.2406, 0.1332, 0.3359], ["O", 0.0261, 0.1926, 0.4016], ["Nb", 0.9442, 0.4419, 0.0475]]}, "structure_after_r2scan": {"lattice_angstrom": [[11.209, -0.242, 0.051], [-0.242, 11.353, -0.042], [0.051, -0.042, 11.085]], "sites_fractional": [["O", 0.4828, 0.4238, 0.8025], ["O", 0.9244, 0.8051, 0.6592], ["O", 0.1099, 0.1728, 0.653], ["O", 0.4284, 0.8247, 0.2829], ["O", 0.6623, 0.26, 0.8212], ["O", 0.5939, 0.2036, 0.3951], ["Hf", 0.3618, 0.3769, 0.6709], ["Hf", 0.3409, 0.5242, 0.413], ["Nb", 0.787, 0.2343, 0.1199], ["Hf", 0.6178, 0.5151, 0.1487], ["Hf", 0.0781, 0.3221, 0.7649], ["Hf", 0.1176, 0.6873, 0.3316], ["Hf", 0.1395, 0.9084, 0.0537], ["N", 0.2761, 0.3389, 0.3602], ["O", 0.7201, 0.338, 0.5405], ["O", 0.9789, 0.8507, 0.9719], ["Hf", 0.0267, 0.0302, 0.3186], ["N", 0.4698, 0.4053, 0.5123], ["O", 0.8079, 0.0819, 0.0415], ["Nb", 0.7969, 0.973, 0.1755], ["O", 0.8102, 0.1298, 0.5281], ["O", 0.7163, 0.8025, 0.4756], ["Nb", 0.3602, 0.8826, 0.8943], ["Hf", 0.3045, 0.9509, 0.3353], ["O", 0.6452, 0.5945, 0.9632], ["O", 0.7458, 0.8001, 0.8184], ["N", 0.4994, 0.8333, 0.9911], ["O", 0.5926, 0.0911, 0.6483], ["O", 0.0975, 0.7308, 0.1516], ["O", 0.7521, 0.8104, 0.0783], ["Nb", 0.6462, 0.7585, 0.9548], ["Hf", 0.9197, 0.7244, 0.1265], ["O", 0.1527, 0.6897, 0.75], ["Nb", 0.8562, 0.2335, 0.4108], ["O", 0.9558, 0.2685, 0.1205], ["O", 0.8993, 0.2846, 0.7146], ["N", 0.2799, 0.2985, 0.0881], ["O", 0.62, 0.1692, 0.1499], ["Hf", 0.5517, 0.8204, 0.4106], ["O", 0.6692, 0.5201, 0.3443], ["O", 0.6084, 0.6455, 0.6731], ["N", 0.2449, 0.7723, 0.9673], ["O", 0.4978, 0.3957, 0.2587], ["Nb", 0.5619, 0.0872, 0.2853], ["O", 0.5198, 0.6458, 0.1611], ["O", 0.161, 0.5426, 0.441], ["O", 0.1895, 0.3752, 0.607], ["Hf", 0.854, 0.5208, 0.3372], ["N", 0.3466, 0.1838, 0.5967], ["O", 0.9378, 0.678, 0.3171], ["Hf", 0.9221, 0.9001, 0.8094], ["O", 0.8297, 0.0368, 0.7842], ["O", 0.4743, 0.6592, 0.4461], ["Nb", 0.0997, 0.8823, 0.5739], ["N", 0.3727, 0.9856, 0.749], ["O", 0.9223, 0.3963, 0.4517], ["O", 0.75, 0.4871, 0.7706], ["N", 0.7689, 0.3748, 0.0222], ["N", 0.8399, 0.107, 0.2793], ["O", 0.139, 0.865, 0.3529], ["Hf", 0.7558, 0.1591, 0.6991], ["N", 0.2486, 0.0088, 0.9433], ["O", 0.7968, 0.5797, 0.1581], ["O", 0.2585, 0.937, 0.5359], ["O", 0.0965, 0.0706, 0.1445], ["O", 0.2769, 0.8941, 0.166], ["Hf", 0.1607, 0.6115, 0.9126], ["Nb", 0.3633, 0.2832, 0.2338], ["Hf", 0.1897, 0.2215, 0.4945], ["Nb", 0.6443, 0.4092, 0.8764], ["N", 0.9321, 0.8976, 0.2133], ["O", 0.2457, 0.4839, 0.8103], ["Hf", 0.3629, 0.7271, 0.1313], ["Nb", 0.4567, 0.6878, 0.6375], ["O", 0.3037, 0.5628, 0.0252], ["Hf", 0.8605, 0.4415, 0.6325], ["O", 0.0931, 0.9473, 0.7368], ["Hf", 0.112, 0.2203, 0.0422], ["O", 0.101, 0.7193, 0.527], ["O", 0.0759, 0.1665, 0.8799], ["O", 0.9937, 0.4823, 0.208], ["Hf", 0.7668, 0.7241, 0.6153], ["O", 0.2852, 0.6332, 0.2739], ["O", 0.4007, 0.1091, 0.2405], ["Hf", 0.2271, 0.0966, 0.7774], ["N", 0.02, 0.49, 0.7011], ["O", 0.5226, 0.4084, 0.0226], ["O", 0.8277, 0.5867, 0.5279], ["O", 0.2843, 0.2715, 0.8213], ["O", 0.472, 0.9956, 0.4231], ["O", 0.9987, 0.9735, 0.4925], ["Nb", 0.1513, 0.5734, 0.6244], ["O", 0.7754, 0.3308, 0.2784], ["O", 0.9791, 0.6089, 0.9845], ["O", 0.3982, 0.7467, 0.7782], ["Nb", 0.6014, 0.378, 0.4254], ["Nb", 0.4391, 0.0432, 0.6053], ["Hf", 0.3505, 0.4104, 0.951], ["N", 0.0704, 0.3941, 0.9545], ["N", 0.3316, 0.5606, 0.6039], ["O", 0.6453, 0.9406, 0.2742], ["O", 0.4865, 0.8471, 0.5786], ["O", 0.2024, 0.0925, 0.3643], ["O", 0.02, 0.1994, 0.4039], ["Nb", 0.9447, 0.4499, 0.0507]]}, "run_times": ["r²SCAN and HSE06 on the channel's crystal in our DFT code (4 atoms): 11 s on 16 vCPUs (Intel Xeon).", "melt, quench and vibrations of the glass with PET-MAD, 6 runs (105 atoms): 1,153 to 2,369 s each on 4 vCPUs (AMD EPYC, Intel Xeon).", "r²SCAN relaxation of the glass in our DFT code, 6 runs (105 atoms): 283 to 1,343 s each on 16 vCPUs (AMD EPYC, Intel Xeon).", "levels of the glass in our DFT code, once with HSE06 and twice with dielectric-dependent PBE0, 6 runs (105 atoms): 607 to 931 s each on 16 vCPUs (Intel Xeon).", "melt and quench of the insulator on the channel with PET-MAD, 10 runs (281 atoms): 701 to 1,917 s each on 16 vCPUs (AMD EPYC, Intel Xeon).", "r²SCAN relaxation of the stack in our DFT code, 10 runs (371 atoms): 555 to 1,282 s each on 16 vCPUs (AMD EPYC, Intel Xeon)."]}